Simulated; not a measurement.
{"formula": "Ba2RhIn2", "space_group": "C2/m", "property": "optical response and colour of a metal", "method": {"name": "r²SCAN", "program": "dft", "known_error": "In our tests on 21 metals, its reflectance near 633 nm missed the measured one by 4 percentage points in the median, but by 19 to 28 in copper, TiN and AuAl₂, and in an earlier test by 38 in VN."}, "notes": ["The spectrum is that of independent particles, without local fields or spin–orbit coupling. The free electrons' damping isn't calculated, but taken as 0.1 eV. The transitions between bands are smeared by 0.1 eV, and their lifetimes, which would smooth peaks and dips, are left out.", "A reflectance is a flat surface's at normal incidence, and the colour is that of its mirror reflection in daylight. They and ε are means over polarisations. The film is free-standing and has that mean ε, and the sunlight is AM1.5G. The sphere is far smaller than the wavelength, and a value for a range is a mean over photon energy. The dip is the lowest clear local minimum from 390 to 750 nm, and its place is only rough.", "The lowest plasmon is taken as the first energy at which ε₁ rises through zero with an ε₂ under 2, or under 5 if that zero is sharp. The strongest peak of energy loss can lie far higher. Over 8 eV ε₁ often grazes zero, so the plasmon can be many eV wide, and another zero could have counted. Its energy hasn't been tested against measurement."], "structure": {"cell": {"a": 13.026, "b": 4.358, "c": 12.481, "beta": 114.05}, "sites": [["Ba", "4i", 0.0034, 0, 0.1553], ["Ba", "4i", 0.1971, 0, 0.6304], ["Rh", "4i", 0.3197, 0, 0.1761], ["In", "4i", 0.3009, 0, 0.9427], ["In", "4i", 0.4823, 0, 0.6165]], "relaxed_in": "r²SCAN", "starting_structure": "a calculated one from the Alexandria database"}, "values": {"unscreened_plasma_energy_of_free_electrons_eV": 2.73, "least_unscreened_plasma_energy_over_polarisations_eV": 1.99, "polarisation_of_plasmon_and_onset": "in the direction in which the crystal conducts best", "lowest_plasmon_eV": 9.88, "interband_onset_eV": null, "reflectance_percent": {"450 nm": 46, "550 nm": 50, "633 nm": 55, "650 nm": 55}, "permittivity_at_633_nm": {"ε1": -3.6, "ε2": 14}, "dip_in_reflectance": {"wavelength_nm": 390, "reflectance_percent": 42}, "interband_ε2": {"0.5 eV": 53, "0.75 eV": 41, "1 eV": 25, "1.25 eV": 21, "1.5 eV": 19, "2 eV": 13, "3 eV": 8.0, "5 eV": 4.4}, "plasmonic_quality_−ε1/ε2_at_633_nm": 0.26, "colour_CIELAB": {"L*": 77, "a*": 1, "b*": 5, "C*": 5}, "sunlight_absorbed_by_an_opaque_piece_percent": 45, "daylight_through_a_10_nm_film_percent": 36, "width_of_hyperbolic_range_eV": 0.0, "absorption_of_a_small_sphere_in_water_um2_per_um3": {"400 to 700 nm": 25, "700 to 1350 nm": 6.9}, "mean_interband_ε2_from_800_to_2500_nm": 30}, "ground_state": {"method": "r²SCAN", "program": "dft", "energy_above_hull_meV_per_atom": 29, "magnetic_order": "none"}, "notes_on_the_results": {"notes": ["The free electrons' plasma energy is 2.73 eV (3.6 along b, 2.4 at 38° from c and 2.0 at 14° from a). The plasmon is given for light polarised in the direction in which the crystal conducts best. That polarisation's ε₁ first rises through zero at 4.44 eV, but with an ε₂ of 3.0 that is too damped to count as a plasmon. With such a loss a zero counts only if its width is under a fifth of its energy, and this one's width is 1.19 eV. The lowest zero that is sharp, or has little loss, is the plasmon at 9.88 eV.", "For light polarised in the direction in which the crystal conducts best, the ε₂ of the transitions between bands is already over 1 at 0.3 eV, the lowest energy that is looked at, so no onset is given. A clear window, in which it stays under 1 just above the plasmon, is looked for only where the plasmon lies under 5 eV.", "At 633 nm, by axis, ε is −7.1 + 14i along b, −6.3 + 12i at 37° from c and 2.7 + 15i at 13° from a. Depending on the polarisation, the reflectance runs from 47 to 60%, a contrast of 14 points by the unrounded values.", "The absorption of a small sphere of it in water has no strong, clear peak between 0.5 and 5 eV, but rises to 84 μm² per μm³ by 5 eV. The sphere's plasmon needs ε₁ near −3.5 and a small ε₂.", "From 0.92 eV to 2.57 eV, ε₁ is negative for one polarisation and positive for another, and that is the widest of several such stretches. But to count as hyperbolic it has to be larger in size than ε₂ in both, and no such range is 0.05 eV wide. Within that stretch it comes nearest at 1.20 eV, where ε is −11 + 26i at 55° from c and 6.7 + 17i at 30° from a."]}, "run_times": {"this_property": ["r²SCAN single point with independent-particle optics (10 atoms, 200 k-points, 100-point k-mesh for the optics, 182 bands, k·p interpolation between the k-points): 59 s on 16 vCPUs (AMD EPYC)."]}}